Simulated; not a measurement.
{"property": "core-level binding energies and their shifts (XPS)", "surface": "bare β-Si₃N₄(10-10)", "species": "BCl3 (boron trichloride), adsorbed whole. Its B is bonded to 1 N of the surface; 2 of its Cl are each bonded to 1 Si of the surface. Within the slab 2 Si–N bonds opened and 1 Si–N bond formed.", "structure_from": "r²SCAN+rVV10 in our DFT code relaxed it, after a search with a learned potential. It's the lowest structure found in which the adsorbate stays whole, but the search also met a lower product of a reaction. In that functional it lies at -1.16 eV from the clean slab and the free adsorbate.", "slab": "The slab was cut from the bulk crystal, with six planes of Si. Its lowest layers are held at the bulk's places, and their cut bonds are capped with H. Its top was annealed with the learned potential PET-MAD-S 1.6, and r²SCAN+rVV10 then chose among several forms. Here its cell has 36 Si, 48 N, 12 H, B and 3 Cl in all, on 1.32 nm², which makes 0.76 of the added species per nm². This is the cleaved face, on which half of the threefold Si atoms have sunk towards a fourth N. It has states in the gap.", "definition": "A binding energy is the energy that takes one electron out of that atom's core shell, with the other electrons relaxed and the nuclei held, as in the main line of an X-ray photoelectron spectrum (XPS). It counts from the clean face's vacuum level, with the substrate's own lines held where they are on the clean face, as spectra are aligned in practice. A measured spectrum counts from the sample's Fermi level, and so lies several eV lower, so it's the distances between the lines here, the substrate's included, that compare with one. A shift is this line less the other, so that a positive one is a higher binding energy. Its initial-state part is the change in the depth of the shell's Kohn–Sham level without a hole, and its final-state part is the rest, which is negative where the hole is better screened. Satellites, multiplets and vibrations are left out.", "method": "Plane-wave PAW DFT in VASP 6.6.1, in r²SCAN, HSE06 and PBEsol, all on that one structure, with a cutoff of 450 eV, real-space projectors, Gaussian smearing of 0.05 eV, the Γ point, and the Coulomb kernel cut off across the vacuum. The PAW files are Si_GW, N_GW, H, B and Cl_GW. Each energy is the difference of two self-consistent total energies, with and without the hole (ΔSCF). The hole is spherical and has no spin, and the rest of the core is frozen. The runs have no spin. The electron leaves the slab. Our own classical correction turns the thin slab, with a hole in every cell, into a thick solid with one hole. It treats the hole as a charge in a layered dielectric (after Komsa and Pasquarello, Phys. Rev. Lett. 110, 095505, 2013), whose permittivity is the slab's own answer to a field in r²SCAN. With a hole the bands' fillings are held, with few or no empty bands, so VASP's warnings of too few bands and of their order are expected. The energy is minimised until a step gains under 3 meV, or for at most 16 steps (twice, if those still gain over 30), in PBEsol from the ground state's orbitals, and then in each other functional from the last one's. That aims at the state which grows out of the ground state, though where the hole pulls an empty level down, electrons can drift into it. Charges are Bader's, from critic2, and count the hole's own. They're only a rough guide to a shift, since a hole makes its atom's basin swell, and the border between two atoms of one element moves easily. So a species' gain of Bader electrons overstates what the hole draws from the slab, most of all where its atom is bonded to the surface. A bond here is a distance within about 0.4 Å of the sum of two covalent radii.", "scale": "The calculation gives only differences, so each functional is made to match one measured line of each element, which no shift depends on: B 1s at 199.98 eV in BCl3 gas (as given by Beach, 1985); Cl 2p3/2 at 207.39 eV in HCl gas (as given by Beach, 1985); N 1s at 405.52 eV in NH3 gas (as given by Jana and Herbert, 2023); Si 2p3/2 at 107.1 eV in SiH4 gas (our estimate from the 107.3 eV that Ozaki et al., 2016 give for Si 2p, which we take for the doublet's centre).", "known_errors": "Our lab check was on OH, water and small molecules on oxides, half of them on TiO₂. r²SCAN missed 14 measured shifts between two lines of one element in one sample by 0.30 eV on average, or 11% of their mean size (HSE06 by 0.31 eV and PBEsol by 0.29 eV), and by 1.1 at most, and had the right sign in 14 of the 14 of 0.2 eV or more. It missed 4 distances between lines of unlike elements by 0.34 eV on average, or 0.16% (HSE06 by 0.26 eV and PBEsol by 0.53 eV), and by 0.5 at most. That met our own marks. It had no case like this one, with such a species on this sort of substrate, so these values' errors may be larger. On the molecules by which we chose the PAW files, r²SCAN's shifts differed on average from those of all-electron PySCF, whose whole core relaxes, by 0.10 eV for B (3%; 5 molecules; 0.12 eV in the final-state part alone), 0.09 eV for Cl (3%; 7 molecules; 0.03 eV in the final-state part alone), 0.04 eV for N (1%; 8 molecules; 0.02 eV in the final-state part alone) and 0.18 eV for Si (7%; 6 molecules; 0.11 eV in the final-state part alone). In tests on a few insulators and semiconductors, a line moved by 0.03 eV on average and 0.16 at most with the holes twice as far apart, at the same coverage (21 holes, in PBEsol); by 0.03 eV on average and 0.10 at most with a thicker slab (9 holes, in PBEsol); by 0.01 eV on average and 0.08 at most with a finer k-mesh (15 holes, in PBEsol); by 0.03 eV on average and 0.13 at most with a cutoff of 600 eV and exact projectors (9 holes, in r²SCAN). Between our thin slabs of one compound, the distance of the substrate's own lines from each other varies by up to about 0.4 eV (0.7 in SrTiO₃). No shift of a surface species from a free molecule was checked against measurements, and such a one also has the error of the face's vacuum level. The lines are for this coverage, and include the field of the species in the other cells. In three PBEsol tests outside metals, a quarter of the coverage moved a line by 0.14 to 0.37 eV, or 14 to 27% of the species' change to the vacuum level. A line also depends on its structure: bonds 0.02 Å shorter moved one molecule's Hf 4f by 0.22 eV.", "not_calculated": "The lines of 2 further sorts of atom in or beside the species.", "substrate": {"about": "Its own lines are of a hole on one atom near the clean slab's middle, which is only 2 Å under its outermost atoms, moved by their initial-state shifts to the mean of that element's atoms there.", "binding_energy_eV": {"Si 2p3/2": {"r²SCAN": 107.39, "HSE06": 107.44, "PBEsol": 107.27}, "N 1s": {"r²SCAN": 403.51, "HSE06": 403.59, "PBEsol": 403.66}}, "standard_deviation_of_those_atoms'_levels_in_r²SCAN_eV": {"Si": 0.34, "N": 0.62}, "electronic_permittivity_in_the_slab's_middle_in_r²SCAN": 4.0, "change_of_the_vacuum_level_from_the_clean_face's_in_r²SCAN_eV": -0.74}, "lines": [{"line": "B 1s", "atom": "B1", "which_is": "B in BCl3, bonded to 3 Cl, and to N of the surface", "atoms_like_it_with_itself": 1, "bond_lengths_ang": {"Cl": [1.72, 2.02, 2.03], "surface N": [1.55]}, "height_over_the_clean_face's_outermost_heavy_atom_ang": 2.0, "rerun": "So r²SCAN and HSE06 were run again from r²SCAN's own ground state, which stops sooner, with less of that transfer, and those are the values here. Where a transfer is real, the first value may be the better one. PBEsol's correction for the images takes the new dipole too. At first r²SCAN gave 199.91 eV.", "doubt": "Its energy was slow to settle, probably as electrons drifted into a level that the hole pulls down. So every functional's value may include some or all of that transfer, and a measured line may be split, or lie higher. ", "binding_energy_eV": {"r²SCAN": 200.2, "HSE06": 200.24, "PBEsol": 200.15}, "shifts": [{"from": "free BCl3's B bonded to 3 Cl", "eV": {"r²SCAN": 0.22, "HSE06": 0.26, "PBEsol": 0.17}, "initial-state_part_in_r²SCAN_eV": 1.73, "final-state_part_in_r²SCAN_eV": -1.51}], "in_r²SCAN": {"bader_charge_without_and_with_the_hole_e": [2.05, 0.7], "species'_gain_of_bader_electrons_with_the_hole": 0.77, "correction_for_the_hole's_images_already_included_eV": 2.24}}, {"line": "Cl 2p3/2", "atom": "Cl2", "which_is": "Cl in BCl3, bonded to B, and to Si of the surface", "atoms_like_it_with_itself": 2, "bond_lengths_ang": {"B": [2.03], "surface Si": [2.2]}, "height_over_the_clean_face's_outermost_heavy_atom_ang": 2.5, "binding_energy_eV": {"r²SCAN": 207.05, "HSE06": 207.09, "PBEsol": 207.0}, "shifts": [{"from": "free BCl3's Cl bonded to B", "eV": {"r²SCAN": 0.18, "HSE06": 0.19, "PBEsol": 0.13}, "initial-state_part_in_r²SCAN_eV": 1.91, "final-state_part_in_r²SCAN_eV": -1.73}], "in_r²SCAN": {"bader_charge_without_and_with_the_hole_e": [-0.68, 0.0], "species'_gain_of_bader_electrons_with_the_hole": 0.22, "correction_for_the_hole's_images_already_included_eV": 2.24}}, {"line": "Cl 2p3/2", "atom": "Cl3", "which_is": "Cl in BCl3, bonded to B", "atoms_like_it_with_itself": 1, "bond_lengths_ang": {"B": [1.72]}, "height_over_the_clean_face's_outermost_heavy_atom_ang": 2.8, "binding_energy_eV": {"r²SCAN": 206.37, "HSE06": 206.35, "PBEsol": 206.34}, "shifts": [{"from": "free BCl3's Cl bonded to B", "eV": {"r²SCAN": -0.51, "HSE06": -0.54, "PBEsol": -0.52}, "initial-state_part_in_r²SCAN_eV": 0.67, "final-state_part_in_r²SCAN_eV": -1.18}], "in_r²SCAN": {"bader_charge_without_and_with_the_hole_e": [-0.66, 0.06], "species'_gain_of_bader_electrons_with_the_hole": 0.17, "correction_for_the_hole's_images_already_included_eV": 2.34}}, {"line": "N 1s", "atom": "N4", "which_is": "surface N bonded to 3 Si, and to B of the species", "atoms_like_it_with_itself": 1, "bond_lengths_ang": {"Si": [1.78, 1.78, 2.17], "species B": [1.55]}, "height_over_the_clean_face's_outermost_heavy_atom_ang": 0.4, "binding_energy_eV": {"r²SCAN": 405.53, "HSE06": 405.66, "PBEsol": 405.58}, "shifts": [{"from": "the substrate's own line", "eV": {"r²SCAN": 2.02, "HSE06": 2.07, "PBEsol": 1.92}, "initial-state_part_in_r²SCAN_eV": 2.03, "final-state_part_in_r²SCAN_eV": -0.01}], "in_r²SCAN": {"bader_charge_without_and_with_the_hole_e": [-2.29, -1.74], "correction_for_the_hole's_images_already_included_eV": 2.07}}, {"line": "Si 2p3/2", "atom": "Si5", "which_is": "surface Si bonded to 3 N, and to Cl of the species", "atoms_like_it_with_itself": 2, "bond_lengths_ang": {"N": [1.64, 1.66, 1.78], "species Cl": [2.2]}, "height_over_the_clean_face's_outermost_heavy_atom_ang": 0.3, "binding_energy_eV": {"r²SCAN": 108.78, "HSE06": 108.89, "PBEsol": 108.6}, "shifts": [{"from": "the substrate's own line", "eV": {"r²SCAN": 1.39, "HSE06": 1.45, "PBEsol": 1.32}, "initial-state_part_in_r²SCAN_eV": 1.39, "final-state_part_in_r²SCAN_eV": 0.0}], "in_r²SCAN": {"bader_charge_without_and_with_the_hole_e": [3.02, 2.85], "correction_for_the_hole's_images_already_included_eV": 2.02}}, {"line": "N 1s", "atom": "N6", "which_is": "surface N bonded to 3 Si", "atoms_like_it_with_itself": 2, "bond_lengths_ang": {"Si": [1.75, 1.77, 1.77]}, "height_over_the_clean_face's_outermost_heavy_atom_ang": -2.0, "binding_energy_eV": {"r²SCAN": 403.23, "HSE06": 403.31, "PBEsol": 403.37}, "shifts": [{"from": "the substrate's own line", "eV": {"r²SCAN": -0.28, "HSE06": -0.28, "PBEsol": -0.29}, "initial-state_part_in_r²SCAN_eV": -0.08, "final-state_part_in_r²SCAN_eV": -0.2}], "in_r²SCAN": {"bader_charge_without_and_with_the_hole_e": [-2.31, -1.75], "range_of_the_like_atoms'_initial-state_shifts_from_this_one_eV": [0.0, 0.06], "correction_for_the_hole's_images_already_included_eV": 1.86}}, {"line": "N 1s", "atom": "N7", "which_is": "surface N bonded to 4 Si", "atoms_like_it_with_itself": 1, "bond_lengths_ang": {"Si": [1.84, 1.86, 1.87, 2.07]}, "height_over_the_clean_face's_outermost_heavy_atom_ang": -1.9, "binding_energy_eV": {"r²SCAN": 404.13, "HSE06": 404.24, "PBEsol": 404.23}, "shifts": [{"from": "the substrate's own line", "eV": {"r²SCAN": 0.62, "HSE06": 0.65, "PBEsol": 0.57}, "initial-state_part_in_r²SCAN_eV": 1.06, "final-state_part_in_r²SCAN_eV": -0.44}], "in_r²SCAN": {"bader_charge_without_and_with_the_hole_e": [-2.3, -1.75], "correction_for_the_hole's_images_already_included_eV": 1.87}}], "agreement_of_the_functionals": {"shifts_whose_sign_they_agree_on": 7, "shifts_whose_sign_they_disagree_on": 0, "their_mean_span": "0.08 eV, or 11% of the shifts' mean size"}, "clean_face's_top_atoms'_binding_energies_in_r²SCAN_eV": ["N bonded to 2 Si, 0.0 Å deep: 400.91", "Si bonded to 3 N, 0.1 Å deep: 108.28", "N bonded to 3 Si, 0.4 Å deep: 403.96", "Si bonded to 4 N, 0.7 Å deep: 106.92", "Si bonded to 4 N, 0.6 Å deep: 108.38", "N bonded to 4 Si, 1.9 Å deep: 404.13"], "structure": {"about": "In Å, with z along the outward normal. The atoms with lines are numbered, and the rest of the species and the slab's nearest atoms follow.", "cell_ang": [[11.558, 0.0, 0.0], [-1.572, 11.451, 0.0], [0.0, 0.0, 20.0]], "atoms": ["B1 0.00 0.00 0.00", "Cl2 0.39 -1.91 0.57", "Cl3 0.98 1.11 0.86", "N4 -0.17 -0.20 -1.53", "Si5 0.39 -1.89 -1.63", "N6 6.12 -4.04 -3.96", "N7 3.75 -2.32 -3.86", "Cl -1.93 0.13 0.57", "N -0.67 -2.95 -2.31", "N 2.00 -2.09 -1.99", "Si 5.99 -4.16 -5.70", "Si 5.27 -2.88 -2.93", "Si 7.41 -4.77 -2.99", "Si -1.92 0.13 -1.63", "Si 3.80 -2.25 -5.70", "Si 2.95 -0.92 -2.92", "Si 2.70 -3.52 -2.55", "Si 0.86 0.98 -3.04", "N 4.23 -4.02 -1.99", "N 6.39 -5.93 -1.99", "Si 4.77 -5.57 -2.10", "N 1.64 1.87 -1.95", "N 7.03 -2.96 -6.38", "N 4.35 -3.84 -6.15", "N 6.53 -5.75 -6.15", "N 2.16 -1.93 -6.15", "N 8.30 -5.95 -3.96", "N -2.84 -1.05 -2.30", "N 8.21 -3.84 -1.94", "N -2.34 1.70 -1.99", "N 1.71 -0.21 -3.95", "Si -0.16 -4.60 -2.69"]}, "run_times": ["the ground state of a slab in VASP, in PBEsol and then r²SCAN and then HSE06, with its answer to a field (100 atoms): 786 s on 16 vCPUs (AMD EPYC).", "a core hole of a slab in VASP, in PBEsol and then r²SCAN and then HSE06, 7 runs (100 atoms): 367 to 742 s each on 16 vCPUs (AMD EPYC, Intel Xeon).", "a core hole of a slab in VASP, in r²SCAN and then HSE06 (100 atoms): 462 s on 16 vCPUs (Intel Xeon)."]}